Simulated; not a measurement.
{"material": "amorphous Sb₂₄Ge₆Se₇₀", "family": "infrared chalcogenide glasses", "design": {"base": "Se", "second": "Ge", "second_percent": 6, "third": "Sb", "third_percent": 24, "fourth": null, "fourth_percent": 0}, "nominal_atomic_percent": {"Ge": 6.0, "Sb": 24.0, "Se": 70.0}, "method": "One cell of this glass, which learned potentials quenched from the melt and DFT then relaxed. One cell's values scatter about the glass's. The melts were cooled under a load, which was chosen to bring six trial glasses near their measured densities. So fast a quench leaves more disorder than a real glass has, and the composition may really crystallise or unmix. VASP then calculated the cells in r²SCAN+rVV10 at one k-point, without spin. A cell counts as relaxed if no force is over 0.15 eV/Å. A learned potential proposes how the ions follow a strain or a field, and directions in which it slides are pinned. That can leave one cell's modulus a fifth too high. The moduli are Voigt's averages, an upper bound. Neighbours are counted within 0.4 Å of the sum of their covalent radii but not across four-membered rings, and their means are over the atoms. The mean bond length averages each kind of bond's median. The formation energy is from the elements' crystals and molecules, whose runs had their own cutoff and k-meshes, with no correction. The electrons' responses are plain r²SCAN's. The spectrum is of independent electrons on a finer mesh, with the empty bands raised by HSE06's shift. Tauc's line is fitted where α is 100,000 to 400,000 per cm. The index is at 1550 nm, from that spectrum alone. The index leaves out the defects' absorption, below the Tauc gap or under 0.25 eV in r²SCAN. A nearly gapless cell's index can be a fifth from the others'.", "check_against_measurements": {"summary": "Against measurements on chalcogenide films and glasses, this method's mean error, and its root-mean-square error in a change, were: density 3% low and 4% (32 cases, and 1 with no value); Young's modulus 14% low and 20% (32 cases); index 7% high and 11% (18 cases); dielectric constant κ 4% high and 24% (8 cases, and 2 with no value); Tauc gap 22% low and 29% (27 cases). Over amorphous materials of all sorts, they were 1% high and 2% for 50 bond lengths, and 1% high and 13% for 53 coordination numbers. Between like materials the Tauc gap did no better than predicting no change. There were too few cases to judge dielectric constant κ. No formation energy or thermal conductivity was compared.", "properties": {"density": {"bar": "met", "least_change_taken_as_resolved": "10%"}, "Young's modulus": {"bar": "missed, with an error in a change of 20%, against a bar of 13% and 44% for predicting no change", "least_change_taken_as_resolved": "22%"}, "refractive index": {"bar": "missed, with an error in a change of 11%, against a bar of 3.5% and 22% for predicting no change", "least_change_taken_as_resolved": "13%"}, "mean bond length": {"bar": "missed, with an error in a change of 2.7% among films, against a bar of 2% and 22% for predicting no change", "least_change_taken_as_resolved": "4%"}, "mean coordination number": {"bar": "missed, with an error in a change of 13% (15% among films), against a bar of 10% and 69% for predicting no change", "least_change_taken_as_resolved": "17%"}}, "failed": {"Tauc gap, between like materials": "an error in a change of 29%, against a bar of 9% and 24% for predicting no change"}}, "atoms_in_the_cell": {"Ge": 6, "Sb": 24, "Se": 70}, "density_g_per_cm3": 4.879, "youngs_modulus_gpa": 19.233, "mean_coordination": 2.42, "mean_bond_length_angstrom": 2.543, "formation_energy_ev_per_atom": -0.125, "refractive_index": 3.059, "tauc_gap_ev": 1.357, "bulk_modulus_gpa": 14.968, "shear_modulus_gpa": 7.479, "hse06_gap_between_levels_at_gamma_ev": 0.544, "failures": ["It gave no response to a field. Its gap in r²SCAN is under 0.25 eV, which is too narrow for a finite field."], "structure_from_the_learned_potential": {"cubic_cell_side_angstrom": 14.301, "positions_angstrom": {"Ge": [[5.202, 5.36, 4.498], [9.092, 7.477, 5.389], [9.933, 9.133, 13.828], [9.462, 3.828, 10.249], [12.469, 9.129, 8.855], [1.428, 2.576, 6.998]], "Sb": [[2.2, 4.737, 3.358], [2.138, 11.943, 11.835], [3.318, 10.672, 3.251], [3.34, 8.414, 9.811], [6.782, 14.095, 3.503], [12.013, 4.959, 5.039], [9.897, 1.629, 2.517], [10.511, 5.653, 13.011], [6.374, 8.844, 14.261], [6.763, 6.184, 8.364], [2.219, 13.528, 5.425], [0.666, 6.289, 7.581], [4.911, 0.652, 11.371], [13.071, 11.669, 12.944], [3.52, 3.067, 0.253], [11.628, 12.803, 6.567], [6.077, 10.927, 5.875], [11.185, 2.05, 7.829], [12.106, 7.048, 1.873], [7.178, 0.857, 14.273], [9.536, 10.572, 3.366], [8.374, 14.248, 9.709], [0.536, 0.702, 13.432], [0.186, 4.249, 0.315]], "Se": [[7.01, 4.241, 0.622], [13.142, 6.713, 13.833], [8.124, 10.645, 13.666], [12.479, 2.891, 13.435], [10.694, 12.331, 12.085], [11.762, 10.006, 0.631], [5.756, 3.532, 13.01], [5.751, 13.287, 6.97], [10.914, 8.878, 4.845], [12.296, 4.443, 2.458], [11.139, 12.244, 9.79], [12.364, 7.111, 7.669], [5.841, 11.391, 3.25], [3.057, 5.549, 1.024], [12.759, 8.617, 11.228], [0.08, 7.232, 3.268], [1.981, 12.907, 2.932], [8.533, 7.979, 7.626], [5.514, 11.002, 10.401], [6.314, 1.528, 9.382], [2.828, 8.849, 14.179], [8.668, 11.961, 5.321], [7.115, 8.219, 4.218], [7.895, 2.232, 3.925], [11.581, 2.447, 5.258], [11.858, 13.914, 4.195], [4.665, 0.369, 5.361], [3.869, 12.808, 9.95], [3.093, 4.337, 7.368], [1.034, 1.899, 1.483], [1.98, 3.922, 12.581], [0.385, 9.532, 2.995], [5.16, 0.332, 1.499], [13.749, 11.151, 6.032], [9.191, 3.484, 0.443], [13.923, 3.871, 7.934], [9.872, 1.662, 11.115], [13.179, 13.519, 0.444], [3.236, 6.663, 4.794], [2.084, 2.14, 10.296], [8.242, 5.341, 11.539], [4.433, 10.638, 14.052], [11.707, 4.933, 10.438], [4.385, 3.323, 3.63], [1.137, 1.768, 4.853], [6.479, 8.265, 11.721], [0.104, 13.224, 10.942], [4.569, 6.879, 11.541], [2.188, 0.771, 8.319], [9.142, 7.194, 0.588], [9.194, 0.467, 7.243], [2.747, 13.575, 13.731], [11.788, 11.888, 3.01], [14.29, 10.561, 8.243], [7.143, 11.404, 8.82], [10.469, 8.139, 11.614], [3.69, 3.762, 9.584], [10.354, 10.258, 8.771], [6.459, 4.586, 6.335], [8.924, 4.109, 8.034], [3.216, 10.765, 5.822], [9.467, 5.272, 4.701], [4.64, 7.828, 7.7], [6.563, 6.417, 2.843], [13.089, 0.206, 7.839], [6.663, 13.353, 12.455], [13.144, 3.26, 11.202], [1.259, 6.776, 10.033], [8.858, 13.676, 1.46], [0.846, 9.767, 0.637]]}}, "structure_relaxed_by_dft": {"cubic_cell_side_angstrom": 14.461, "positions_angstrom": {"Ge": [[5.163, 5.607, 4.264], [8.926, 7.615, 5.064], [10.179, 9.068, 13.922], [9.438, 3.862, 10.259], [12.943, 9.577, 9.272], [1.224, 2.893, 7.15]], "Sb": [[2.04, 4.943, 3.896], [2.257, 11.637, 12.12], [3.182, 11.099, 3.188], [3.365, 8.626, 9.581], [7.106, 14.047, 3.408], [11.388, 5.058, 5.728], [10.362, 1.179, 2.857], [10.349, 5.317, 13.293], [6.614, 8.697, 13.874], [6.73, 6.259, 8.186], [2.504, 13.989, 5.671], [0.544, 6.74, 7.658], [4.68, 0.268, 11.647], [13.438, 11.96, 13.554], [3.268, 3.953, 0.236], [11.559, 12.636, 6.705], [5.996, 10.991, 5.876], [11.06, 1.809, 8.11], [12.099, 7.101, 2.367], [7.354, 0.778, 14.216], [9.7, 10.917, 3.165], [8.37, 14.178, 10.103], [1.067, 0.643, 13.626], [14.141, 4.073, 0.31]], "Se": [[6.877, 4.117, 0.367], [13.024, 6.422, 14.427], [8.35, 10.599, 13.777], [12.594, 2.567, 13.117], [10.992, 12.472, 12.679], [11.905, 9.799, 0.824], [6.256, 2.826, 12.896], [5.799, 13.334, 7.084], [10.753, 9.124, 4.858], [13.058, 4.975, 3.695], [11.441, 12.791, 10.398], [12.509, 7.635, 8.004], [5.832, 11.655, 3.244], [1.867, 5.807, 1.435], [13.136, 9.016, 11.621], [14.353, 7.931, 3.495], [1.961, 13.399, 3.23], [8.61, 7.893, 7.385], [5.569, 10.812, 10.489], [6.206, 1.171, 9.745], [3.355, 8.576, 0.478], [8.684, 12.325, 5.131], [7.026, 8.417, 3.78], [8.323, 1.743, 4.286], [11.508, 2.474, 5.569], [12.086, 14.045, 4.327], [5.043, 0.412, 5.382], [3.667, 12.724, 10.142], [2.949, 4.562, 7.04], [2.108, 1.867, 1.305], [1.437, 4.277, 12.835], [0.385, 10.004, 2.5], [5.506, 0.518, 1.562], [13.753, 11.099, 6.221], [9.14, 3.594, 0.632], [13.868, 4.335, 7.718], [9.802, 1.701, 11.237], [13.671, 14.064, 0.664], [3.365, 7.095, 4.573], [3.025, 2.943, 10.11], [8.287, 5.42, 11.61], [4.698, 10.466, 14.135], [11.652, 4.925, 10.417], [4.247, 3.586, 3.399], [1.015, 1.685, 5.132], [6.69, 8.46, 11.205], [0.15, 13.007, 11.4], [4.71, 7.15, 11.279], [1.648, 1.387, 8.971], [9.174, 7.136, 0.399], [9.139, 0.138, 7.593], [2.874, 13.201, 14.087], [12.126, 12.022, 3.136], [0.254, 10.902, 8.356], [7.133, 11.453, 8.9], [10.914, 8.21, 11.768], [4.548, 3.416, 8.376], [10.868, 10.85, 9.096], [6.442, 4.762, 6.064], [8.746, 3.866, 8.055], [3.24, 10.793, 5.733], [9.392, 5.498, 4.103], [4.79, 8.045, 7.535], [6.509, 6.507, 2.514], [12.956, 14.358, 8.033], [6.543, 13.248, 12.707], [13.159, 3.212, 10.928], [1.459, 6.795, 10.048], [9.171, 13.567, 1.689], [1.182, 9.333, 0.319]]}}, "run_times": ["melt and quench on a learned NEP in LAMMPS, and an anneal on PET-MAD-S 1.6, 6 runs (100 atoms): 802 to 1,980 s each on 4 vCPUs (AMD EPYC, Intel Xeon).", "r²SCAN+rVV10 relaxation in VASP, 6 runs (100 atoms): 821 to 2,317 s each on 16 vCPUs (AMD EPYC).", "r²SCAN response to a field in VASP, with no result, 3 runs: 93 to 135 s each on 16 vCPUs (AMD EPYC).", "r²SCAN+rVV10 elastic constants in VASP, 6 runs (100 atoms): 783 to 1,768 s each on 16 vCPUs (AMD EPYC, Intel Xeon).", "HSE06 levels in VASP, 4 runs (100 atoms): 175 to 292 s each on 16 vCPUs (AMD EPYC, Intel Xeon).", "r²SCAN optical spectrum in VASP, 4 runs (100 atoms): 607 to 904 s each on 16 vCPUs (AMD EPYC).", "r²SCAN response to a field in VASP (100 atoms): 2,675 s on 16 vCPUs (Intel Xeon).", "r²SCAN+rVV10 force constants in VASP (100 atoms): 665 s on 16 vCPUs (AMD EPYC)."]}